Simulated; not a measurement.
{"material": "amorphous Si₀.₉Ga₀.₁O₁.₆₇N₀.₁₉ on monolayer MoTe₂", "family": "amorphous insulators on monolayer channels", "design": {"channel": "MoTe2", "host": "Si", "guest": "Ga", "share": 0.1, "nitrogen": 0.1}, "what": "one cell of amorphous Si₀.₉Ga₀.₁O₁.₆₇N₀.₁₉", "formula": "Ga4N8O68Si37", "method": "Quenched from the melt with the learned potential PET-MAD, which also gave the vibrations, and relaxed with its cell in r²SCAN (our DFT code). The gap with vibrations is from one snapshot, so its difference from the gap at rest is noisy. A gap is at Γ. It passes over one filled level for every 20 anions, and up to as many empty ones that are spread over fewer than ten atoms. The optical permittivity is from r²SCAN in VASP.", "check_against_measurements": {"summary": "This method failed its check, against 20 barriers for holes by photoemission on MoS₂ and WS₂ of one or more layers. A change of insulator was 1.31 eV off (root mean square), where 0.5 was allowed and predicting no change gives 1.28. The values were 1.0 eV off, and the worst, one each of TiO₂ and ZnO, 2.5 eV. Three changes of channel on silica were 0.95 eV off, against 0.57. Six conduction edges by internal photoemission were from 0.4 eV too low to 1.4 eV too high. These figures are from before hydrogen was tethered to the anions in the melt. The channel's gap, which the barrier for electrons subtracts, is unchecked, as are the density, the permittivity and the bonds.", "properties": {}}, "caveats": ["By our own rule, a cell is partly crystallised if its cations' strongest Bragg peak is over half a perfect crystal's. Glassy ones have 0.15 to 0.4 of it, and some lie between.", "The hybrid's gaps of these glasses can miss those of real films by about 2 eV either way. Silica's is 9.9 eV against a measured 8.9 (Afanas'ev and Stesmans, 2000)."], "quench_ps": 13.8, "partly_crystallised": false, "density_g_cm3": 2.414, "optical_permittivity_zz": 2.296, "gap_ev": {"r2scan": 4.847, "hse06": 5.926, "dielectric_dependent_pbe0": 8.527, "dielectric_dependent_pbe0_with_vibrations": 7.879}, "cations": {"Ga": {"anions_around": 4.0, "median_bond_angstrom": 1.856}, "Si": {"anions_around": 4.027, "median_bond_angstrom": 1.626}}, "largest_force_left_ev_angstrom": 0.042, "structure_from_learned_potential": {"lattice_angstrom": [[12.003, 0.0, 0.0], [0.0, 12.003, 0.0], [0.0, 0.0, 12.003]], "sites_fractional": [["O", 0.2745, 0.5626, 0.8018], ["O", 0.9542, 0.3483, 0.9546], ["O", 0.8116, 0.1852, 0.4579], ["O", 0.1439, 0.4723, 0.4737], ["Si", 0.4197, 0.3376, 0.5381], ["O", 0.4632, 0.4637, 0.5033], ["O", 0.3968, 0.0706, 0.6307], ["Si", 0.0908, 0.1735, 0.3146], ["Si", 0.8456, 0.4923, 0.108], ["Si", 0.4689, 0.4462, 0.1653], ["O", 0.0041, 0.9617, 0.076], ["Si", 0.6931, 0.9386, 0.8146], ["Si", 0.2092, 0.1677, 0.0837], ["O", 0.6776, 0.7277, 0.0062], ["Si", 0.7228, 0.1619, 0.7732], ["O", 0.0949, 0.7556, 0.3309], ["Si", 0.7256, 0.289, 0.4346], ["Si", 0.9398, 0.644, 0.9298], ["Si", 0.0669, 0.1887, 0.6566], ["Si", 0.0052, 0.7559, 0.4349], ["O", 0.9637, 0.389, 0.3998], ["O", 0.8015, 0.9878, 0.5515], ["O", 0.0548, 0.3106, 0.596], ["O", 0.6485, 0.9115, 0.6921], ["Si", 0.1487, 0.5758, 0.5593], ["Si", 0.1455, 0.5309, 0.8036], ["O", 0.6373, 0.4744, 0.7668], ["N", 0.8691, 0.7151, 0.3977], ["O", 0.8008, 0.5761, 0.211], ["O", 0.1288, 0.2243, 0.9934], ["O", 0.2698, 0.6108, 0.012], ["Ga", 0.9127, 0.306, 0.814], ["O", 0.774, 0.3354, 0.3164], ["O", 0.1987, 0.9801, 0.5523], ["Si", 0.6781, 0.934, 0.5637], ["N", 0.1501, 0.793, 0.096], ["Si", 0.2244, 0.5266, 0.1086], ["Si", 0.5128, 0.9785, 0.9989], ["N", 0.9645, 0.7812, 0.9599], ["O", 0.1391, 0.5983, 0.1881], ["O", 0.6243, 0.6864, 0.792], ["O", 0.1684, 0.879, 0.9195], ["O", 0.0099, 0.8818, 0.4845], ["O", 0.9673, 0.2127, 0.2752], ["O", 0.1735, 0.1846, 0.2105], ["Si", 0.3063, 0.8837, 0.8712], ["O", 0.0919, 0.0488, 0.3672], ["O", 0.6836, 0.8143, 0.502], ["O", 0.1392, 0.2597, 0.4062], ["O", 0.7718, 0.6213, 0.5907], ["N", 0.9984, 0.0936, 0.5707], ["O", 0.3851, 0.9463, 0.9606], ["Si", 0.543, 0.5764, 0.7919], ["Si", 0.9183, 0.8533, 0.0737], ["O", 0.8466, 0.433, 0.7585], ["O", 0.5055, 0.2529, 0.5981], ["Si", 0.383, 0.5226, 0.5997], ["N", 0.0776, 0.6332, 0.8818], ["O", 0.5953, 0.1352, 0.7372], ["O", 0.2811, 0.6059, 0.566], ["O", 0.6044, 0.2401, 0.4001], ["Ga", 0.7352, 0.4253, 0.8781], ["Si", 0.0747, 0.3585, 0.4708], ["O", 0.6601, 0.6161, 0.4033], ["Ga", 0.7506, 0.48, 0.6402], ["O", 0.3319, 0.2111, 0.06], ["O", 0.9348, 0.5659, 0.0384], ["O", 0.3348, 0.4735, 0.1642], ["N", 0.942, 0.7587, 0.1809], ["O", 0.7244, 0.3753, 0.5358], ["O", 0.5197, 0.1098, 0.0325], ["O", 0.283, 0.9494, 0.7576], ["O", 0.0051, 0.1983, 0.7742], ["O", 0.4688, 0.1838, 0.2326], ["Si", 0.8553, 0.1104, 0.5605], ["Si", 0.0875, 0.3514, 0.9688], ["Si", 0.2688, 0.0371, 0.6542], ["Si", 0.8332, 0.7089, 0.2573], ["N", 0.4737, 0.5643, 0.9087], ["O", 0.0994, 0.536, 0.6784], ["Si", 0.1331, 0.929, 0.0566], ["Si", 0.6799, 0.8241, 0.1036], ["O", 0.9173, 0.3994, 0.1743], ["Si", 0.4906, 0.2695, 0.3348], ["O", 0.8221, 0.6281, 0.8655], ["Si", 0.3505, 0.6194, 0.9004], ["O", 0.5401, 0.5595, 0.16], ["O", 0.4992, 0.341, 0.0796], ["O", 0.7923, 0.8995, 0.0767], ["Si", 0.9057, 0.3331, 0.2903], ["Si", 0.5217, 0.1213, 0.622], ["O", 0.3324, 0.3937, 0.6293], ["Si", 0.0757, 0.9986, 0.4937], ["O", 0.1945, 0.1474, 0.6812], ["N", 0.7032, 0.7629, 0.2274], ["O", 0.3879, 0.2693, 0.4247], ["O", 0.1461, 0.4267, 0.0641], ["O", 0.8038, 0.1798, 0.6662], ["O", 0.7509, 0.2659, 0.855], ["O", 0.7669, 0.0493, 0.8322], ["Si", 0.106, 0.7526, 0.958], ["O", 0.5886, 0.0368, 0.5364], ["O", 0.0656, 0.6751, 0.5244], ["O", 0.5838, 0.9485, 0.8904], ["Si", 0.0828, 0.7216, 0.2018], ["O", 0.1293, 0.4055, 0.8505], ["Si", 0.7195, 0.7184, 0.8781], ["Ga", 0.6327, 0.6222, 0.2563], ["O", 0.747, 0.4528, 0.0254], ["O", 0.5671, 0.9012, 0.0972], ["O", 0.3364, 0.7549, 0.8659], ["Si", 0.7438, 0.6909, 0.4784], ["O", 0.4992, 0.3937, 0.2857], ["O", 0.7728, 0.8369, 0.8469], ["O", 0.469, 0.5874, 0.6786], ["O", 0.2118, 0.0322, 0.0703], ["Si", 0.4598, 0.212, 0.0998]]}, "structure_after_r2scan": {"lattice_angstrom": [[11.872, 0.28, -0.244], [0.28, 11.863, -0.186], [-0.244, -0.186, 12.31]], "sites_fractional": [["O", 0.2729, 0.549, 0.8093], ["O", 0.9575, 0.353, 0.9445], ["O", 0.8059, 0.1799, 0.4587], ["O", 0.1297, 0.4809, 0.479], ["Si", 0.4073, 0.3359, 0.5294], ["O", 0.4622, 0.4602, 0.5127], ["O", 0.4016, 0.0443, 0.6497], ["Si", 0.0926, 0.1755, 0.3161], ["Si", 0.8458, 0.4918, 0.1075], ["Si", 0.4767, 0.4504, 0.161], ["O", 0.0046, 0.9651, 0.0823], ["Si", 0.6969, 0.9398, 0.8145], ["Si", 0.207, 0.1673, 0.0899], ["O", 0.6836, 0.7277, 0.0093], ["Si", 0.7268, 0.1623, 0.7678], ["O", 0.1008, 0.7303, 0.3426], ["Si", 0.7223, 0.2906, 0.4364], ["Si", 0.9436, 0.6377, 0.941], ["Si", 0.0694, 0.192, 0.6471], ["Si", 0.006, 0.755, 0.4357], ["O", 0.9536, 0.3941, 0.3976], ["O", 0.8038, 0.982, 0.5507], ["O", 0.0483, 0.3149, 0.5905], ["O", 0.6616, 0.909, 0.6909], ["Si", 0.1409, 0.5819, 0.5689], ["Si", 0.1419, 0.5219, 0.8046], ["O", 0.6414, 0.4792, 0.7666], ["N", 0.8711, 0.7124, 0.3973], ["O", 0.8056, 0.5813, 0.2086], ["O", 0.129, 0.2202, 0.9928], ["O", 0.2582, 0.6335, 0.0054], ["Ga", 0.9159, 0.3015, 0.8066], ["O", 0.764, 0.3322, 0.3195], ["O", 0.203, 0.9695, 0.5521], ["Si", 0.6819, 0.9292, 0.5646], ["N", 0.1553, 0.7961, 0.1176], ["Si", 0.2255, 0.5337, 0.0967], ["Si", 0.5118, 0.9814, 0.988], ["N", 0.974, 0.7717, 0.9795], ["O", 0.1379, 0.597, 0.1777], ["O", 0.6189, 0.6914, 0.8001], ["O", 0.1724, 0.8653, 0.9381], ["O", 0.0102, 0.8889, 0.4633], ["O", 0.9615, 0.2075, 0.2826], ["O", 0.1649, 0.1911, 0.2106], ["Si", 0.2956, 0.883, 0.8711], ["O", 0.1076, 0.051, 0.3674], ["O", 0.6838, 0.8096, 0.5003], ["O", 0.1383, 0.266, 0.4068], ["O", 0.7774, 0.6183, 0.5852], ["N", 0.0014, 0.0938, 0.563], ["O", 0.3832, 0.9481, 0.9511], ["Si", 0.5419, 0.5793, 0.7973], ["Si", 0.9223, 0.8558, 0.0828], ["O", 0.8521, 0.4343, 0.7553], ["O", 0.4753, 0.2348, 0.5895], ["Si", 0.3781, 0.5223, 0.6033], ["N", 0.0762, 0.6199, 0.8901], ["O", 0.5972, 0.141, 0.7299], ["O", 0.2737, 0.6111, 0.5737], ["O", 0.5966, 0.2489, 0.4081], ["Ga", 0.7466, 0.4327, 0.875], ["Si", 0.067, 0.3644, 0.471], ["O", 0.6656, 0.614, 0.3944], ["Ga", 0.7531, 0.4828, 0.6413], ["O", 0.3278, 0.2152, 0.0743], ["O", 0.9375, 0.5603, 0.0463], ["O", 0.3434, 0.4897, 0.1477], ["N", 0.945, 0.7684, 0.1934], ["O", 0.7251, 0.3767, 0.5382], ["O", 0.5168, 0.1131, 0.0262], ["O", 0.2577, 0.9512, 0.7644], ["O", 0.0153, 0.1965, 0.7641], ["O", 0.48, 0.1873, 0.23], ["Si", 0.8556, 0.1052, 0.5578], ["Si", 0.0929, 0.3483, 0.9574], ["Si", 0.2677, 0.0287, 0.6573], ["Si", 0.8362, 0.7151, 0.259], ["N", 0.4761, 0.568, 0.9113], ["O", 0.096, 0.5388, 0.6817], ["Si", 0.1359, 0.9266, 0.0677], ["Si", 0.6822, 0.8285, 0.1036], ["O", 0.906, 0.3893, 0.1758], ["Si", 0.4879, 0.2787, 0.3306], ["O", 0.8234, 0.623, 0.8734], ["Si", 0.349, 0.6221, 0.8956], ["O", 0.551, 0.5585, 0.1559], ["O", 0.5025, 0.3397, 0.0799], ["O", 0.7924, 0.9027, 0.0804], ["Si", 0.8955, 0.3309, 0.2915], ["Si", 0.5143, 0.1099, 0.6241], ["O", 0.32, 0.3966, 0.6178], ["Si", 0.0822, 0.999, 0.486], ["O", 0.2017, 0.1515, 0.6666], ["N", 0.7031, 0.7715, 0.2264], ["O", 0.3791, 0.2825, 0.4082], ["O", 0.1586, 0.4301, 0.0443], ["O", 0.8072, 0.1735, 0.6653], ["O", 0.7582, 0.2699, 0.8461], ["O", 0.7702, 0.0502, 0.8312], ["Si", 0.1213, 0.7329, 0.979], ["O", 0.5837, 0.0286, 0.5372], ["O", 0.059, 0.6896, 0.5401], ["O", 0.5835, 0.9554, 0.8819], ["Si", 0.0868, 0.7237, 0.212], ["O", 0.1304, 0.3918, 0.8392], ["Si", 0.7199, 0.7192, 0.8844], ["Ga", 0.6394, 0.6292, 0.2512], ["O", 0.7475, 0.457, 0.0202], ["O", 0.5656, 0.9049, 0.086], ["O", 0.3327, 0.7533, 0.8525], ["Si", 0.749, 0.6856, 0.4741], ["O", 0.4958, 0.4023, 0.2821], ["O", 0.7748, 0.8351, 0.8563], ["O", 0.4609, 0.5864, 0.6875], ["O", 0.2149, 0.0297, 0.0786], ["Si", 0.4611, 0.2136, 0.1014]]}, "run_times": ["r²SCAN and HSE06 on the channel in our DFT code, 2 runs (3 to 12 atoms): 17 to 235 s each on 16 vCPUs (AMD EPYC, Intel Xeon).", "melt, quench and vibrations of the glass with PET-MAD, 6 runs (117 atoms): 2,548 to 3,934 s each on 4 vCPUs (AMD EPYC).", "r²SCAN relaxation of the glass in our DFT code, 6 runs (117 atoms): 154 to 211 s each on 16 vCPUs (AMD EPYC).", "levels of the glass in our DFT code, once with HSE06 and twice with dielectric-dependent PBE0, 6 runs (117 atoms): 202 to 371 s each on 16 vCPUs (AMD EPYC).", "melt and quench of the film with PET-MAD, 16 runs (174 atoms): 1,606 to 3,369 s each on 4 vCPUs (AMD EPYC, Intel Xeon).", "relaxation of the sheet on the film with PET-MAD and D3, 16 runs (210 atoms): 471 to 1,171 s each on 4 vCPUs (AMD EPYC, Intel Xeon).", "r²SCAN+rVV10 relaxation of the stack in our DFT code, 16 runs (210 atoms): 83 to 332 s each on 16 vCPUs (AMD EPYC)."]}